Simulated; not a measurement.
{"material": "amorphous SiO₂/largely crystalline HfO₂ with an oxide layer of 75% V and 25% Mg", "family": "dipole layers between amorphous silica and largely crystalline hafnia", "design": {"dopant": "Mg", "codopant": "V", "share": 75}, "added_cations_1e14_per_cm2": {"Mg": 1.81, "V": 5.44}, "method": "Learned potentials made this structure. NEP89 quenched the two films, and PET-MAD relaxed them, and then, with every mass set to 25 u, melted the middle of the stack at 5000 K, held it at 3200 K for 4.5 ps, cooled it to 1400 K in 9 ps and then to 100 K, and relaxed it. r²SCAN at 500 eV (PAW, Γ point, dipole correction) then relaxed it for up to 12 steps, towards 0.12 eV/Å. Atoms tagged 0 stayed where the potentials put them, and those tagged 2 moved as one body. The undoped stacks' and crystalline oxides' values were calculated beforehand in the DFT code, with the same PAW files. A threshold shift is the vacuum step of a blank, which is the same stack with a layer of HfO₂, less this stack's.", "check_against_measurements": "This method missed its check: for six elements, differences between mean shifts were 0.32 V off, where 0.25 was allowed and predicting no change gives 0.44. That supports a large change's direction, and not its size. The other quantities are unchecked. No measured shift was compared for V.", "limits": "There is no silicon channel, gate metal or fixed charge, and the layer was put at the interface by hand. The potentials have no explicit long-range electrostatics. PET-MAD's energies favour large dipoles more than r²SCAN's do, so it probably exaggerates differences between layers. The slab's free faces can set its gap. The melt's height is fixed by an assumed volume for each oxide, which the added thickness mostly repeats.", "note": "This is one small glass. Its step scatters from glass to glass by 0.6 to 1.2 V, depending on the layer, so only the mean of many is a prediction. A state's shares are as the DFT code divides it among the atoms, and another division would give other shares.", "zero_of_the_shifts": "The blank only adds HfO₂ to HfO₂, which should shift nothing, yet its vacuum step lies 0.26 ± 0.05 V from that of the stack with no layer, for an unknown cause. So the zero of these shifts is unsure by about that much, and those from the blank were mostly more negative than the measured ones. This layer's mean shift is negative from the blank and positive from the stack with no layer, so the calculation doesn't show which way it moves a threshold.", "threshold_shift_of_all_cells_V": {"mean": -0.154, "standard_error": 0.07, "cells": 122, "mean_from_the_stack_with_no_layer": 0.121}, "r2SCAN": {"vacuum_step_hafnia_less_silica_eV": -1.029, "slab_gap_eV": 0.642, "highest_filled_state_shares": {"O": 0.95, "Si": 0.05, "Hf": 0.0, "V": 0.0, "Mg": 0.0}, "lowest_empty_state_shares": {"O": 0.27, "Si": 0.0, "Hf": 0.04, "V": 0.69, "Mg": 0.0}, "threshold_shift_V": 0.482, "largest_force_left_eV_per_angstrom": 0.201, "dopants": {"Mg": {"effective_coordination_number": 3.85, "oxygen_bond_angstrom": 1.985, "share_of_its_oxygens_on_Si": 0.38, "share_of_its_oxygens_on_Hf": 0.62}, "V": {"effective_coordination_number": 3.87, "oxygen_bond_angstrom": 1.705, "share_of_its_oxygens_on_Si": 0.33, "share_of_its_oxygens_on_Hf": 0.58}}, "Si_O_Si_bridges": 39, "oxygens_on_one_Si": 17, "O_O_bonds": 0}, "structure_from_the_learned_potentials": {"cell_angstrom": [10.5, 10.5, 30.0], "elements": "O O Si Si O O O O O Si O O O Si Si Si O O Si O Si O O Si O Si O Si O O O O O O O Si Si O Si O Si Si Si O O O Si Si O Si O O O O Si O O Si O O O O O O Si O O O O O Si O Hf O O O O Hf Hf Hf O O O O O Hf O Hf O Hf O O O O Hf Hf O O Hf O O O Hf Hf Hf O O O O Hf O O Hf O O Hf Hf O O O O O O O O Hf O Hf O O O O Hf O O O Hf Hf O Hf O O Hf O O O O O V O O O O O Mg O V O V O V Mg O O V O O V O", "tags": "0101110001010011111010110011101101100000001000010100000110111011010100112212122211112121211122221212111212221122211211221221111211121221222112121111111111111111111111111", "positions_angstrom": [[4.548, 9.423, 6.508], [9.878, 3.515, 9.689], [1.286, 8.733, 9.117], [0.885, 2.645, 9.952], [8.846, 0.495, 15.792], [3.276, 0.643, 10.568], [8.358, 1.677, 8.679], [8.595, 7.397, 7.972], [8.01, 4.345, 7.784], [3.888, 6.849, 10.392], [7.079, 8.586, 6.019], [0.834, 1.664, 11.219], [4.397, 6.359, 8.895], [4.321, 5.8, 7.399], [5.581, 8.225, 12.426], [1.312, 3.611, 17.824], [8.939, 8.35, 10.613], [8.21, 3.951, 11.848], [9.392, 4.702, 11.007], [0.946, 1.65, 8.661], [9.376, 7.281, 9.429], [2.76, 8.645, 8.43], [5.886, 1.25, 9.898], [4.247, 7.587, 14.975], [8.089, 6.135, 5.793], [7.242, 4.876, 6.439], [7.123, 8.663, 12.508], [4.326, 1.746, 10.0], [0.0, 8.773, 15.196], [6.336, 0.711, 5.537], [2.63, 7.766, 10.629], [3.732, 5.479, 11.256], [6.229, 2.314, 7.576], [8.783, 6.835, 16.024], [2.545, 3.814, 12.908], [0.662, 1.818, 7.05], [0.393, 9.435, 6.443], [3.767, 2.085, 8.51], [6.037, 2.273, 5.978], [2.039, 2.406, 6.474], [8.977, 3.139, 8.248], [6.831, 1.205, 8.577], [1.803, 0.335, 11.173], [0.237, 0.528, 6.144], [6.647, 10.227, 7.956], [4.456, 2.57, 5.838], [3.451, 2.866, 7.093], [8.708, 8.585, 12.209], [1.895, 8.942, 6.001], [3.124, 4.018, 11.44], [9.952, 2.892, 6.965], [6.951, 3.549, 5.467], [3.434, 4.455, 7.375], [9.718, 8.455, 5.85], [8.378, 7.651, 6.385], [4.323, 2.972, 11.037], [2.016, 3.738, 10.18], [3.227, 8.516, 6.856], [9.396, 9.91, 12.871], [0.132, 4.935, 11.897], [1.99, 10.427, 12.733], [3.613, 6.975, 6.528], [9.001, 1.975, 13.44], [5.261, 7.564, 11.02], [6.135, 9.835, 6.458], [8.856, 5.85, 10.039], [0.512, 7.299, 9.294], [6.742, 3.176, 13.966], [0.296, 9.447, 8.056], [5.799, 5.492, 6.833], [8.267, 3.414, 13.385], [1.019, 9.743, 10.357], [1.488, 0.122, 23.003], [5.323, 8.876, 22.524], [8.342, 8.958, 19.13], [0.12, 0.125, 24.476], [9.582, 7.099, 20.305], [9.325, 1.871, 24.104], [1.487, 7.122, 23.002], [9.325, 8.87, 24.106], [3.956, 3.685, 20.482], [1.058, 2.258, 18.711], [5.058, 3.021, 16.309], [3.756, 6.366, 15.886], [5.368, 7.124, 24.482], [7.799, 7.045, 19.203], [8.18, 0.121, 24.532], [5.046, 5.288, 20.443], [2.6, 1.872, 22.72], [9.436, 4.921, 16.382], [1.644, 6.462, 20.739], [7.842, 3.489, 16.731], [0.12, 7.124, 24.477], [8.18, 3.622, 24.531], [4.072, 8.87, 24.107], [6.736, 7.122, 23.008], [5.894, 4.808, 18.569], [0.072, 5.377, 22.519], [2.24, 10.383, 18.895], [7.848, 1.872, 22.72], [2.969, 8.498, 14.48], [6.416, 0.352, 20.868], [7.61, 3.574, 19.009], [1.487, 3.622, 23.003], [7.567, 0.355, 19.307], [8.179, 7.121, 24.533], [5.368, 0.123, 24.481], [7.849, 5.373, 22.719], [6.092, 7.408, 18.039], [5.038, 2.005, 20.465], [7.85, 8.871, 22.72], [5.368, 3.623, 24.483], [4.072, 5.371, 24.109], [8.603, 5.36, 18.334], [1.106, 3.604, 20.938], [4.073, 1.87, 24.109], [0.002, 1.092, 17.027], [3.651, 8.781, 18.406], [0.073, 8.876, 22.52], [5.322, 5.376, 22.525], [1.183, 0.262, 20.762], [0.12, 3.623, 24.475], [2.927, 3.622, 24.531], [6.705, 6.706, 20.742], [0.081, 10.217, 18.447], [10.379, 1.959, 20.424], [6.531, 3.731, 20.833], [6.737, 0.121, 23.009], [3.704, 0.899, 19.602], [9.132, 3.68, 20.38], [6.104, 5.248, 15.784], [2.928, 0.121, 24.531], [10.488, 5.213, 20.371], [0.072, 1.876, 22.518], [2.601, 8.872, 22.716], [1.552, 8.538, 19.562], [9.324, 5.371, 24.105], [6.736, 3.622, 23.008], [5.321, 1.877, 22.525], [4.407, 4.988, 17.16], [3.521, 5.928, 18.756], [2.927, 7.121, 24.53], [10.159, 9.15, 20.293], [2.6, 5.372, 22.718], [4.044, 7.263, 20.82], [5.161, 7.253, 13.685], [3.748, 0.752, 14.692], [0.241, 3.253, 16.591], [9.605, 0.543, 14.265], [9.296, 7.358, 13.151], [0.573, 0.999, 14.867], [4.73, 9.626, 12.721], [0.485, 5.906, 15.121], [0.72, 4.986, 18.403], [1.067, 4.814, 13.511], [8.966, 4.39, 14.467], [3.354, 10.015, 13.687], [6.125, 10.092, 17.943], [9.922, 7.32, 14.815], [8.936, 1.842, 18.598], [6.491, 3.658, 15.632], [3.374, 1.878, 16.23], [5.077, 8.692, 15.867], [6.34, 2.017, 18.874], [2.825, 7.226, 19.733], [9.096, 0.332, 20.735], [2.056, 0.674, 17.032], [5.212, 8.768, 17.599], [2.802, 3.65, 17.183]]}, "structure_after_r2SCAN": {"cell_angstrom": [10.5, 10.5, 30.0], "elements": "O O Si Si O O O O O Si O O O Si Si Si O O Si O Si O O Si O Si O Si O O O O O O O Si Si O Si O Si Si Si O O O Si Si O Si O O O O Si O O Si O O O O O O Si O O O O O Si O Hf O O O O Hf Hf Hf O O O O O Hf O Hf O Hf O O O O Hf Hf O O Hf O O O Hf Hf Hf O O O O Hf O O Hf O O Hf Hf O O O O O O O O Hf O Hf O O O O Hf O O O Hf Hf O Hf O O Hf O O O O O V O O O O O Mg O V O V O V Mg O O V O O V O", "tags": "0101110001010011111010110011101101100000001000010100000110111011010100112212122211112121211122221212111212221122211211221221111211121221222112121111111111111111111111111", "positions_angstrom": [[4.548, 9.423, 6.508], [9.888, 3.463, 9.683], [1.286, 8.733, 9.117], [0.915, 2.627, 9.958], [8.627, 0.368, 15.381], [3.346, 0.577, 10.522], [8.358, 1.677, 8.679], [8.595, 7.397, 7.972], [8.01, 4.345, 7.784], [3.866, 6.856, 10.367], [7.079, 8.586, 6.019], [0.939, 1.648, 11.225], [4.397, 6.359, 8.895], [4.321, 5.8, 7.399], [5.567, 8.024, 12.374], [1.137, 3.179, 17.441], [8.881, 8.228, 10.602], [8.028, 3.975, 11.642], [9.351, 4.624, 10.946], [0.946, 1.65, 8.661], [9.387, 7.239, 9.396], [2.76, 8.645, 8.43], [5.912, 1.257, 9.905], [4.008, 7.141, 14.636], [8.089, 6.135, 5.793], [7.242, 4.876, 6.439], [7.12, 8.354, 12.591], [4.349, 1.729, 9.984], [-0.054, 8.498, 15.411], [6.336, 0.711, 5.537], [2.621, 7.765, 10.641], [3.76, 5.472, 11.216], [6.229, 2.314, 7.576], [8.672, 6.562, 16.043], [2.592, 3.798, 12.865], [0.662, 1.818, 7.05], [0.393, 9.435, 6.443], [3.767, 2.085, 8.51], [6.037, 2.273, 5.978], [2.039, 2.406, 6.474], [8.977, 3.139, 8.248], [6.831, 1.205, 8.577], [1.888, 0.301, 11.157], [0.237, 0.528, 6.144], [6.647, 10.227, 7.956], [4.456, 2.57, 5.838], [3.451, 2.866, 7.093], [8.676, 8.371, 12.195], [1.895, 8.942, 6.001], [3.147, 4.02, 11.399], [9.952, 2.892, 6.965], [6.951, 3.549, 5.467], [3.434, 4.455, 7.375], [9.718, 8.455, 5.85], [8.378, 7.651, 6.385], [4.322, 2.953, 11.01], [2.011, 3.759, 10.156], [3.227, 8.516, 6.856], [9.317, 9.777, 12.692], [0.017, 4.731, 11.95], [2.124, 10.42, 12.718], [3.613, 6.975, 6.528], [8.995, 1.993, 13.043], [5.278, 7.575, 10.891], [6.135, 9.835, 6.458], [8.928, 5.788, 9.961], [0.512, 7.299, 9.294], [6.601, 2.872, 13.648], [0.296, 9.447, 8.056], [5.799, 5.492, 6.833], [8.094, 3.332, 13.13], [1.027, 9.749, 10.359], [1.234, -0.289, 22.592], [5.069, 8.465, 22.113], [8.12, 8.556, 18.745], [-0.134, -0.285, 24.065], [9.338, 6.714, 19.979], [9.071, 1.461, 23.692], [1.233, 6.711, 22.591], [9.071, 8.46, 23.695], [3.704, 3.279, 20.044], [0.843, 1.836, 18.322], [4.98, 2.669, 16.038], [3.471, 5.878, 15.452], [5.114, 6.714, 24.071], [7.573, 6.653, 18.839], [7.926, -0.289, 24.12], [4.784, 4.893, 20.045], [2.346, 1.461, 22.308], [9.31, 4.593, 16.226], [1.386, 5.969, 20.283], [7.69, 3.18, 16.486], [-0.134, 6.714, 24.065], [7.926, 3.212, 24.119], [3.818, 8.46, 23.696], [6.482, 6.711, 22.597], [5.7, 4.437, 18.212], [-0.182, 4.967, 22.108], [1.999, 9.964, 18.548], [7.594, 1.462, 22.309], [2.792, 8.142, 14.163], [6.126, -0.062, 20.439], [7.383, 3.152, 18.679], [1.233, 3.211, 22.591], [7.35, -0.051, 18.929], [7.925, 6.71, 24.122], [5.114, -0.287, 24.07], [7.595, 4.962, 22.308], [5.85, 7.017, 17.738], [4.79, 1.608, 20.026], [7.596, 8.461, 22.309], [5.114, 3.213, 24.071], [3.818, 4.961, 23.697], [8.479, 4.932, 18.187], [0.845, 3.204, 20.516], [3.819, 1.46, 23.698], [-0.159, 0.672, 16.65], [3.452, 8.408, 18.132], [-0.181, 8.466, 22.108], [5.068, 4.966, 22.114], [1.023, -0.119, 20.392], [-0.134, 3.213, 24.063], [2.673, 3.212, 24.119], [6.464, 6.301, 20.358], [-0.143, 9.853, 18.147], [10.139, 1.541, 20.025], [6.238, 3.278, 20.445], [6.483, -0.29, 22.598], [3.558, 0.692, 18.727], [8.864, 3.213, 20.098], [5.919, 4.926, 15.482], [2.674, -0.289, 24.12], [10.172, 4.786, 19.964], [-0.182, 1.466, 22.106], [2.347, 8.462, 22.305], [1.3, 8.114, 19.218], [9.07, 4.961, 23.693], [6.482, 3.212, 22.597], [5.067, 1.467, 22.113], [4.216, 4.584, 16.777], [3.314, 5.557, 18.347], [2.673, 6.711, 24.118], [9.907, 8.73, 19.925], [2.346, 4.962, 22.307], [3.748, 6.817, 20.489], [5.037, 6.889, 13.425], [3.776, 0.288, 14.897], [0.078, 2.852, 16.199], [9.432, 0.536, 13.9], [9.357, 7.237, 13.17], [0.428, 0.73, 14.532], [4.771, 9.417, 12.794], [0.349, 5.637, 15.087], [0.478, 4.551, 17.983], [1.079, 4.675, 13.489], [8.638, 4.26, 14.328], [3.348, 9.76, 13.706], [5.946, 9.714, 17.514], [9.844, 7.11, 14.881], [8.708, 1.445, 18.265], [6.376, 3.348, 15.327], [3.511, 1.299, 16.605], [4.827, 8.196, 15.594], [6.11, 1.615, 18.47], [2.561, 6.798, 19.36], [8.858, -0.091, 20.382], [1.812, 0.177, 16.687], [4.995, 8.382, 17.292], [2.667, 3.202, 16.924]]}, "run_times": ["melt and quench of 2 cells with the learned potential PET-MAD, 64 runs (169 atoms): 4,422 to 5,879 s each on 4 vCPUs (AMD EPYC).", "r²SCAN relaxation, 128 runs (169 atoms): 109 to 1,428 s each on 16 vCPUs (AMD EPYC, Intel Xeon).", "HSE06 single point, 4 runs (169 atoms): 686 to 1,022 s each on 16 vCPUs (AMD EPYC)."]}